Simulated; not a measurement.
{"formula": "CsK2BAs2", "space_group": "C2/c", "property": "band gap", "method": {"name": "HSE06, without phonons or spin–orbit coupling, but for the values that name the coupling", "program": "dft", "known_error": "In our tests on 150 semiconductors to which it gave 1 to 4 eV, HSE06 missed the measured gap by 0.3 eV on average, and was up to about 1 eV too narrow in ionic ones."}, "notes": ["Coordinates of k are in the reciprocal axes of the conventional cell."], "structure": {"cell": {"a": 10.238, "b": 8.921, "c": 9.317, "beta": 110.17}, "sites": [["Cs", "4e", 0, 0.156, 0.25], ["K", "8f", 0.2022, 0.4522, 0.9834], ["B", "4e", 0, 0.7708, 0.25], ["As", "8f", 0.1376, 0.2312, 0.6605]], "relaxed_in": "r²SCAN+rVV10", "starting_structure": "a calculated one, made by putting other elements into a structure from the Materials Project or the Crystallography Open Database and relaxing it with the learned potential PET-OMat"}, "values": {"band_gap_eV": 2.08, "gap_type": "indirect", "valence_top_at": "zone-boundary point k = (1, 0, 0)", "conduction_bottom_at": "Γ", "least_direct_gap_eV": 2.58, "least_direct_gap_at": "zone-boundary point k = (1, 0, 0)", "band_gap_with_spin_orbit_eV": 2.07}, "ground_state": {"method": "r²SCAN+rVV10", "program": "dft", "energy_above_hull_meV_per_atom": 10, "band_gap_eV": 1.8, "magnetic_order": "none"}, "notes_on_the_results": {"notes": ["The gap with spin–orbit coupling is HSE06's, less the 0.01 eV that the coupling takes from the gap in r²SCAN on this structure."]}, "run_times": {"this_property": ["HSE06 single point with band energies (12 atoms, 30 k-points, bands at 7 k-points): 34 s on 16 vCPUs (Intel Xeon).", "r²SCAN single point (12 atoms, 30 k-points): 13 s on 4 vCPUs (Intel Xeon).", "r²SCAN single point (12 atoms, 128 k-points): 12 s on 16 vCPUs (Intel Xeon).", "r²SCAN single point with band energies (12 atoms, 30 k-points, bands at 78 k-points): 22 s on 16 vCPUs (Intel Xeon).", "r²SCAN single point with band energies, 2 runs (12 atoms, 30 k-points): 17 s (bands at 9 k-points) and 23 s (bands at 21 k-points) on 4 vCPUs (Intel Xeon).", "r²SCAN+SOC single point with band energies (12 atoms, 30 k-points, with a search for the band edges over many further k-points): 28 s on 16 vCPUs (Intel Xeon).", "Together these used 29 vCPU-minutes.", "Of these, the runs added for a study of the band edges with spin–orbit coupling (methods run: r²SCAN, r²SCAN+SOC) used 20 vCPU-minutes.", "A calculation may also rest on runs that weren't added for it."]}}